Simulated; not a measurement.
{"formula": "Bi(BF4)3", "space_group": "P6_3/m", "property": "point defect", "of": {"defect": "interstitial F"}, "method": {"name": "r²SCAN supercell at one k-point, searched from several starting structures in PBEsol, corrected for its size, and set against HSE06's band edges", "program": "VASP 6.6.1, with our DFT code for the band edges and the permittivity, and pydefect 0.10.1 for the correction"}, "notes": ["Charges from +1 to −1 were calculated, in a supercell of 96 atoms whose images lie 10.6 Å apart. There, at one mean-value k-point, away from Γ, VASP relaxed eleven defect structures with PBEsol, and then, with r²SCAN, the best at each charge that the defect held. A relaxation stops, often at its first step in the second functional, once it is predicted to gain under 4 meV more in the first or 8 meV in the second, and that gain is counted. One that runs out of steps may have up to 50 meV left. The size correction (after Kumagai and Oba) uses a static permittivity of 7.1 to 12.9 by axis.", "The band edges are HSE06's, by our DFT code, 8.0 eV apart. Aligned by the mean electrostatic potential, HSE06's valence-band top lies 0.99 eV below r²SCAN's, and its conduction-band bottom 0.28 eV above r²SCAN's, whose gap is 6.68 eV with the supercell's settings. These values leave out spin–orbit coupling, which narrows the ground state's gap by 1.62 eV. Unless it is said below, a deep level stays put while those edges move, so its depth changes by that edge's shift.", "Each charge's spin was chosen at a k-point that splits degenerate levels, and in PBEsol unless another came close there, so a higher one may be the true one. Only its likeliest places were calculated, so a lower one may have been missed. Only the nearest neighbours are listed, so longer bonds may be left out.", "The remaining notes are on the crystal's structure and ground state.", "Without spin–orbit coupling, the gap in r²SCAN of a compound of Pb, Bi or Po can be far wider than the real one, as it is in PbTe and Bi₂Te₃.", "With spin–orbit coupling a gap in r²SCAN is usually too narrow, so it needn't be nearer the real one than the gap without."], "caution": "Some of these results are doubtful; see the notes after them.", "structure": {"cell": {"a": 8.947, "c": 5.754}, "sites": [["Bi", "2c", "1/3", "2/3", 0.25], ["B", "6h", 0.3836, 0.0923, 0.25], ["F", "6h", 0.0245, 0.4738, 0.25], ["F", "6h", 0.2123, 0.0115, 0.25], ["F", "12i", 0.2018, 0.7456, 0.5515]], "relaxed_in": "r²SCAN", "starting_structure": "a guess, made by putting other elements into another crystal's structure, and relaxing or resizing it with learned potentials"}, "values": {"stable_charges": null, "transition_levels": null, "formation_energy_with_fermi_level_at_valence_band_top_eV": null, "formation_energy_with_fermi_level_in_mid_gap_eV": null}, "ground_state": {"method": "r²SCAN", "program": "our DFT code", "energy_above_hull_meV_per_atom": 0, "magnetic_order": "none"}, "notes_on_the_results": {"notes": ["The defect's levels aren't settled, since at a charge of −1 a run didn't finish or didn't settle.", "The study goes on without counting those runs of the defect, so none of the numbers below is settled. As the Fermi level rises through the gap, the defect's charge goes from +1 to 0, then −1. (+1/0) lies 1.25 eV above the valence-band top and 6.71 eV below the conduction-band bottom. (0/−1) lies 2.00 eV above the valence-band top and 5.95 eV below the conduction-band bottom.", "At a charge of −1, it has 2 Bi at 2.22 to 2.31 Å and 6 F at 2.49 Å. At a charge of 0, with one unpaired electron and 86% of the atoms' spin on one F, it has 2 F at 2.14 to 2.20 Å. At a charge of +1, with two unpaired electrons and 58% of the atoms' spin on one F, it has 2 F at 2.00 Å.", "Formation energy, not settled: 0.06 eV with the Fermi level in mid-gap (0.79 eV at the valence-band top and −3.92 eV at the conduction-band bottom), under the conditions of growth that favour the defect most, with a chemical potential, counted from the element at 0 K, of −1.09 eV for F, in equilibrium with F₂ gas at 1000 K and 1 bar. Under the conditions that favour it least, it costs 2.57 eV more. Where the energy is below zero, the defect would form until it had moved the Fermi level.", "At a charge of 0 the defect can capture an electron from the conduction-band bottom, which frees 5.95 eV. Its luminescence isn't settled, since its levels aren't, so these numbers are only for information. The atoms then rearrange, by 30.6 amu^½ Å in mass-weighted distance, and give 5.61 eV to phonons, so the emission peaks at 0.35 eV. Of that relaxation, 0.79 eV is the correction for the cell's size, mostly for the ions' polarisation beyond it. The motion and its forces are only those within the cell. An atom moves by 1.5 Å or more, so that distance is too long if a like site lies nearer. By the forces that set off that motion, the phonons' mean energy is 26 meV, and so the Huang–Rhys factor is 216. That makes the band 0.90 eV wide at half its height in the cold, and 1.32 eV at 300 K. The two states' parabolas cross 0.01 eV up, which is the classical barrier to capture without light. Any error in HSE06's gap passes into these energies.", "At a charge of +1 and −1 at least one starting structure didn't settle, or rearranged the whole cell, and is left out."], "on_the_method": {"known_error": "This sort of defect wasn't checked systematically, but donors' levels deeper than 0.1 eV were 0.4 eV from measured ones on average, and anion vacancies' 0.6 eV; formation energies were 0.5 eV off for Schottky and Frenkel pairs, nearly all in halides, and a like calculation of neutral oxygen vacancies was 0.8 eV off."}}, "run_times": {"this_property": ["Our DFT code, HSE06 single point with band energies (32 atoms, 36 k-points, bands at 1 k-point): 1.9 min on 16 vCPUs (AMD EPYC).", "Our DFT code, r²SCAN single point with band energies (32 atoms, 80 k-points, bands at 4 k-points): 8 s on 16 vCPUs (AMD EPYC).", "Our DFT code, r²SCAN DFPT Γ-point phonons, permittivity and Born charges with their ground state (32 atoms, 36 k-points, further k-points of its own for the field's response): 67 s on 16 vCPUs (AMD EPYC).", "pydefect, finite-size charge corrections, 11 runs: 2 to 3 s each on 4 vCPUs, summing to 27 s.", "Its runs, timed or not, include those on the perfect crystal, and any on an element, but not those behind its hull of competing phases."]}}